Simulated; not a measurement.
{"material": "amorphous Si₇₅H₂₅ at 1.947 g/cm³", "family": "covalent amorphous films", "design": {"base": "Si", "second": "H", "second_percent": 25, "third": null, "third_percent": 0, "fourth": null, "fourth_percent": 0, "packing": 88}, "nominal_atomic_percent": {"H": 25.0, "Si": 75.0}, "method": "One cell of this glass, which learned potentials quenched from the melt and DFT then relaxed. One cell's values scatter about the glass's. Springs hindered gas molecules from forming while it was hot, and where there is Si they also hinder any O from bonding to C or H. The density is an input. So fast a quench leaves far more dangling bonds than a real film has, and the composition may really crystallise or unmix. VASP then calculated the cells in r²SCAN+rVV10 at one k-point, without spin. A cell counts as relaxed if no force is over 0.15 eV/Å. A learned potential proposes how the ions follow a strain or a field, and directions in which it slides are pinned. That can leave one cell's modulus a fifth too high. The moduli are Voigt's averages, an upper bound. Neighbours are counted within 0.4 Å of the sum of their covalent radii but not across four-membered rings, and their means are over the atoms other than hydrogen. The mean bond length averages each kind of bond's median, and leaves out bonds to hydrogen. The formation energy is from the elements' crystals and molecules, whose runs had their own cutoff and k-meshes, with no correction. The electrons' responses are plain r²SCAN's. The spectrum is of independent electrons on a finer mesh, with the empty bands raised by HSE06's shift. The index is at 633 nm, from ε∞ in a finite field, with that spectrum's dispersion. A defect's absorption can pull a cell's index below √ε∞.", "check_against_measurements": {"summary": "Against measurements on deposited films, at their measured densities, this method's mean error, and its root-mean-square error in a change, were: Young's modulus 15% high and 31% (9 cases, and 4 with no value); index 31% high and 76% (10 cases, and 7 with no value); dielectric constant κ 4% low and 23% (13 cases, and 1 with no value). Over amorphous materials of all sorts, they were 1% high and 2% for 50 bond lengths, and 1% high and 13% for 53 coordination numbers. The index did no better than predicting no change. No formation energy or thermal conductivity was compared.", "properties": {"Young's modulus": {"bar": "missed, with an error in a change of 31%, against a bar of 22% and 143% for predicting no change", "least_change_taken_as_resolved": "37%"}, "dielectric constant κ": {"bar": "missed, with an error in a change of 23%, against a bar of 15% and 40% for predicting no change", "least_change_taken_as_resolved": "27%"}, "mean bond length": {"bar": "missed, with an error in a change of 2.7% among films, against a bar of 2% and 22% for predicting no change", "least_change_taken_as_resolved": "4%"}, "mean coordination number": {"bar": "missed, with an error in a change of 13% (15% among films), against a bar of 10% and 69% for predicting no change", "least_change_taken_as_resolved": "17%"}}, "failed": {"refractive index": "an error in a change of 76%, against a bar of 3.5% and 18% for predicting no change"}}, "caution": "Some of these results are doubtful; see the notes after them.", "atoms_in_the_cell": {"H": 30, "Si": 90}, "density_g_per_cm3": 1.947, "youngs_modulus_gpa": 75.537, "mean_coordination": 3.978, "mean_bond_length_angstrom": 2.345, "formation_energy_ev_per_atom": 0.182, "pressure_gpa": 1.014, "static_dielectric_constant": 9.987, "refractive_index": 3.461, "bulk_modulus_gpa": 48.02, "shear_modulus_gpa": 30.512, "electronic_dielectric_constant": 9.139, "hse06_gap_between_levels_at_gamma_ev": 1.108, "failures": [], "structure_from_the_learned_potential": {"cubic_cell_side_angstrom": 12.969, "positions_angstrom": {"H": [[4.083, 10.77, 8.434], [1.974, 8.705, 12.409], [12.779, 11.574, 0.59], [9.472, 7.883, 6.042], [5.971, 11.08, 11.65], [3.421, 8.8, 8.197], [12.29, 9.493, 4.157], [7.362, 10.247, 0.827], [11.772, 6.686, 5.049], [9.55, 9.389, 2.477], [5.829, 8.697, 12.795], [2.576, 2.224, 5.876], [7.145, 8.097, 5.592], [0.937, 7.333, 4.14], [5.779, 9.842, 6.497], [4.783, 12.264, 1.691], [8.098, 11.57, 11.954], [3.396, 11.03, 11.962], [10.238, 5.755, 3.417], [6.397, 10.307, 2.809], [3.077, 6.677, 3.671], [2.293, 12.045, 7.38], [0.447, 7.948, 6.226], [4.836, 7.561, 6.966], [7.286, 7.003, 2.711], [12.215, 10.021, 1.699], [2.312, 7.33, 1.194], [1.499, 11.953, 2.503], [4.307, 6.516, 1.529], [4.643, 9.104, 10.755]], "Si": [[9.745, 12.252, 1.433], [9.582, 5.301, 12.028], [9.345, 6.86, 7.121], [7.16, 5.6, 3.213], [2.266, 8.096, 8.814], [7.731, 3.184, 7.124], [7.045, 1.168, 8.255], [12.483, 3.027, 5.34], [4.803, 1.088, 5.325], [9.809, 2.696, 2.831], [11.82, 12.677, 0.35], [6.454, 1.944, 1.875], [4.806, 0.884, 7.703], [11.449, 4.011, 7.128], [0.559, 8.57, 11.949], [2.486, 3.636, 3.168], [6.103, 3.103, 5.44], [1.29, 6.266, 0.986], [10.821, 1.533, 4.613], [12.715, 6.488, 3.92], [3.417, 5.398, 4.354], [4.476, 0.753, 1.57], [4.46, 12.003, 9.178], [4.682, 6.075, 11.419], [6.914, 0.996, 10.586], [3.914, 4.913, 8.068], [3.91, 2.668, 8.832], [6.294, 4.257, 1.51], [9.236, 4.748, 3.877], [5.554, 6.26, 7.094], [0.716, 9.557, 9.856], [11.022, 10.724, 6.935], [12.121, 6.935, 1.766], [8.208, 10.391, 9.53], [1.236, 12.754, 8.16], [7.28, 10.795, 3.906], [8.681, 10.559, 7.268], [4.985, 2.314, 10.881], [8.443, 2.142, 11.968], [6.444, 11.701, 10.38], [9.541, 10.702, 3.206], [9.422, 4.69, 6.235], [7.625, 4.228, 12.621], [8.568, 10.75, 0.124], [9.562, 7.381, 10.989], [11.87, 3.391, 1.791], [2.958, 6.086, 9.846], [6.789, 12.871, 4.798], [11.413, 10.607, 4.619], [7.451, 6.61, 8.385], [1.022, 6.97, 7.186], [2.305, 5.178, 6.39], [12.239, 12.823, 6.967], [10.781, 7.283, 8.931], [0.592, 2.812, 10.531], [8.66, 1.37, 1.189], [0.114, 1.469, 1.219], [3.567, 1.179, 12.379], [2.39, 4.233, 0.952], [11.46, 5.236, 0.363], [0.889, 11.865, 10.26], [11.639, 9.449, 8.789], [7.455, 1.94, 3.938], [9.409, 1.487, 6.508], [8.01, 12.684, 6.766], [12.439, 5.736, 8.405], [9.673, 3.511, 10.516], [1.705, 2.023, 8.646], [5.645, 5.319, 4.946], [0.858, 5.079, 10.161], [5.625, 8.201, 11.409], [11.212, 1.782, 7.889], [11.666, 12.655, 10.987], [12.37, 12.756, 4.614], [11.992, 8.98, 0.671], [3.05, 12.211, 11.115], [0.225, 4.225, 3.533], [1.466, 2.992, 6.539], [6.138, 4.347, 10.87], [10.419, 10.69, 10.373], [0.137, 6.255, 11.963], [1.619, 2.406, 12.639], [3.217, 1.405, 3.501], [7.793, 4.384, 9.174], [4.402, 5.322, 0.641], [11.404, 1.929, 10.163], [7.095, 9.556, 5.855], [7.558, 8.185, 10.108], [10.151, 9.279, 12.245], [1.144, 0.316, 3.083]]}}, "structure_relaxed_by_dft": {"cubic_cell_side_angstrom": 12.969, "positions_angstrom": {"H": [[4.035, 10.768, 8.47], [2.003, 8.699, 12.36], [12.799, 11.554, 0.481], [9.467, 7.827, 6.04], [6.022, 11.065, 11.688], [3.422, 8.784, 8.223], [12.228, 9.39, 4.112], [7.371, 10.323, 0.771], [11.739, 6.659, 5.087], [9.513, 9.405, 2.43], [5.863, 8.668, 12.857], [2.605, 2.267, 5.908], [7.153, 8.055, 5.565], [0.915, 7.335, 4.16], [5.813, 9.839, 6.489], [4.823, 12.321, 1.778], [8.202, 11.662, 11.923], [3.365, 11.037, 11.987], [10.204, 5.718, 3.553], [6.402, 10.264, 2.768], [3.022, 6.737, 3.685], [2.283, 12.051, 7.37], [0.431, 7.953, 6.254], [4.786, 7.584, 6.966], [7.35, 7.011, 2.74], [12.265, 10.028, 1.686], [2.324, 7.351, 1.202], [1.653, 11.96, 2.357], [4.32, 6.481, 1.594], [4.625, 9.127, 10.826]], "Si": [[9.799, 12.269, 1.441], [9.585, 5.297, 12.028], [9.309, 6.812, 7.123], [7.175, 5.61, 3.241], [2.256, 8.099, 8.848], [7.57, 3.231, 7.221], [7.084, 1.151, 8.234], [12.479, 3.014, 5.316], [4.671, 1.08, 5.406], [9.995, 2.748, 2.701], [11.838, 12.678, 0.304], [6.619, 1.975, 2.088], [4.805, 0.875, 7.761], [11.401, 3.987, 7.096], [0.575, 8.562, 11.936], [2.493, 3.675, 3.182], [5.896, 3.144, 5.59], [1.297, 6.292, 0.999], [10.949, 1.446, 4.421], [12.687, 6.487, 3.947], [3.405, 5.465, 4.357], [4.592, 0.827, 1.66], [4.456, 11.988, 9.216], [4.663, 6.087, 11.463], [6.935, 1.001, 10.588], [3.92, 4.925, 8.082], [3.919, 2.686, 8.853], [6.32, 4.252, 1.559], [9.208, 4.654, 3.898], [5.531, 6.295, 7.105], [0.702, 9.579, 9.859], [11.028, 10.699, 6.891], [12.115, 6.929, 1.783], [8.211, 10.407, 9.51], [1.218, 12.773, 8.127], [7.258, 10.786, 3.869], [8.693, 10.519, 7.24], [5.015, 2.325, 10.899], [8.471, 2.138, 11.975], [6.447, 11.701, 10.407], [9.527, 10.712, 3.183], [9.327, 4.598, 6.261], [7.636, 4.223, 12.66], [8.603, 10.803, 0.096], [9.548, 7.393, 11.001], [11.99, 3.427, 1.714], [2.943, 6.074, 9.864], [6.598, 12.766, 4.875], [11.416, 10.555, 4.573], [7.419, 6.647, 8.41], [1.006, 6.976, 7.216], [2.306, 5.202, 6.406], [12.221, 12.814, 6.898], [10.759, 7.271, 8.934], [0.557, 2.78, 10.506], [8.736, 1.395, 1.213], [0.161, 1.448, 1.176], [3.64, 1.205, 12.433], [2.375, 4.239, 0.948], [11.487, 5.26, 0.318], [0.88, 11.906, 10.245], [11.635, 9.444, 8.762], [7.401, 1.896, 4.322], [9.328, 1.427, 6.095], [7.986, 12.638, 6.734], [12.409, 5.71, 8.395], [9.655, 3.52, 10.483], [1.709, 2.034, 8.638], [5.629, 5.355, 4.953], [0.847, 5.05, 10.14], [5.621, 8.212, 11.46], [11.053, 1.739, 7.72], [11.631, 12.686, 10.939], [12.469, 12.673, 4.53], [12.014, 8.977, 0.668], [3.053, 12.239, 11.15], [0.241, 4.238, 3.535], [1.456, 3.015, 6.535], [6.124, 4.372, 10.929], [10.422, 10.699, 10.342], [0.171, 6.252, 11.944], [1.65, 2.398, 12.611], [3.208, 1.446, 3.516], [7.725, 4.423, 9.221], [4.412, 5.3, 0.682], [11.347, 1.923, 10.018], [7.113, 9.521, 5.819], [7.544, 8.215, 10.133], [10.178, 9.307, 12.237], [1.221, 0.276, 2.997]]}}, "notes_on_the_results": {"known_limit": "A later test found that the cells of amorphous Si₇₅H₂₅ at 1.947 g/cm³ (a packing of 88) have partly unmixed. On average, Si is 96% of the atoms in a cell's richer half and 57% in the other, where a random mix would give about 81% and 69%. The means over the cells may therefore depend on their size, and needn't be a uniform film's. "}, "run_times": ["melt and quenches on learned NEPs in LAMMPS, and an anneal on PET-MAD-S 1.6, 6 runs (120 atoms): 5,504 to 5,695 s each on 4 vCPUs (AMD EPYC).", "r²SCAN+rVV10 relaxation in VASP, 6 runs (120 atoms): 281 to 620 s each on 16 vCPUs (AMD EPYC, Intel Xeon).", "r²SCAN response to a field in VASP, 4 runs (120 atoms): 769 to 1,935 s each on 16 vCPUs (AMD EPYC, Intel Xeon).", "r²SCAN+rVV10 force constants in VASP, 4 runs (120 atoms): 540 to 1,011 s each on 16 vCPUs (AMD EPYC).", "r²SCAN+rVV10 elastic constants in VASP, 6 runs (120 atoms): 478 to 1,326 s each on 16 vCPUs (AMD EPYC, Intel Xeon).", "HSE06 levels in VASP, 4 runs (120 atoms): 70 to 123 s each on 16 vCPUs (AMD EPYC).", "r²SCAN optical spectrum in VASP, 4 runs (120 atoms): 347 to 384 s each on 16 vCPUs (AMD EPYC, Intel Xeon)."]}